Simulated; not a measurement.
{"material": "amorphous Al₄₈Hf₂₆Mg₂₁Si₅ oxynitride with 43% N", "family": "amorphous high-κ oxides", "design": {"base": "Al", "second": "Hf", "second_percent": 26, "third": "Si", "third_percent": 5, "fourth": "Mg", "fourth_percent": 21, "nitrogen": 43}, "nominal_atomic_percent": {"Al": 21.09, "Hf": 11.42, "Mg": 9.23, "N": 24.1, "O": 31.95, "Si": 2.2}, "method": "The learned potential PET-MAD-S 1.6 cooled 6 melts of about 99 atoms (starting temperature 3900 to 4400 K) at 86 to 96 K/ps, with its pressure corrected to DFT's, to 45% of their starting temperature, and then to 300 K in a few ps. r²SCAN+rVV10 then relaxed each glass's atoms and volume at 0 K. Springs kept the hot anions from pairing. So fast a quench leaves more disorder than a real glass has, and the composition may really crystallise or unmix. VASP then calculated the cells in r²SCAN+rVV10 at one k-point, without spin. A cell counts as relaxed if no force is over 0.15 eV/Å. A learned potential proposes how the ions follow a strain or a field, and directions in which it slides are pinned. That can leave one cell's modulus a fifth too high. The moduli are Voigt's averages, an upper bound. Neighbours are counted within 1.32 times the cation's usual distance to its three nearest anions, and their means are over the cations. The mean bond length averages each kind of bond's median. The formation energy is from the elements' crystals and molecules, whose runs had their own cutoff and k-meshes, with no correction. The electrons' responses are plain r²SCAN's. The spectrum is of independent electrons on a finer mesh, with the empty bands raised by HSE06's shift. Tauc's line is fitted where α is 30,000 to 200,000 per cm, and no gap is given where it ends well below the cells' lowest transitions. The index is at 633 nm, from ε∞ in a finite field, with that spectrum's dispersion.", "check_against_measurements": {"summary": "Against measurements on dense films and bulk glasses of oxides and oxynitrides, this method's mean error, and its root-mean-square error in a change, were: density 1% low and 5% (45 cases); Young's modulus 18% low and 21% (29 cases); index 1% high and 3% (34 cases); dielectric constant κ 3% low and 37% (76 cases); Tauc gap 13% low and 23% (31 cases, and 1 with no value). Over amorphous materials of all sorts, they were 1% high and 2% for 50 bond lengths, and 1% high and 13% for 53 coordination numbers. No formation energy or thermal conductivity was compared.", "properties": {"density": {"bar": "met", "least_change_taken_as_resolved": "12%"}, "Young's modulus": {"bar": "missed, with an error in a change of 21% (23% among films), against a bar of 11% and 64% for predicting no change", "least_change_taken_as_resolved": "26%"}, "refractive index": {"bar": "missed, with an error in a change of 4.1% among films, against a bar of 3.5% and 19% for predicting no change", "least_change_taken_as_resolved": "7%"}, "dielectric constant κ": {"bar": "missed, with an error in a change of 37% (45% among films), against a bar of 15% and 90% for predicting no change", "least_change_taken_as_resolved": "57%"}, "Tauc gap": {"bar": "missed, with an error in a change of 23%, against a bar of 9% and 39% for predicting no change", "least_change_taken_as_resolved": "26%"}, "mean bond length": {"bar": "missed, with an error in a change of 2.7% among films, against a bar of 2% and 22% for predicting no change", "least_change_taken_as_resolved": "4%"}, "mean coordination number": {"bar": "missed, with an error in a change of 13% (15% among films), against a bar of 10% and 69% for predicting no change", "least_change_taken_as_resolved": "17%"}}}, "density_g_per_cm3": {"mean": 5.154, "standard_error": 0.07, "cells": 6}, "youngs_modulus_gpa": {"mean": 159.115, "standard_error": 4.365, "cells": 6}, "refractive_index": {"mean": 2.001, "standard_error": 0.015, "cells": 4}, "static_dielectric_constant": {"mean": 12.711, "standard_error": 0.647, "cells": 4}, "tauc_gap_ev": {"mean": 3.916, "standard_error": 0.03, "cells": 4}, "mean_coordination": {"mean": 4.641, "standard_error": 0.037, "cells": 6}, "mean_bond_length_angstrom": {"mean": 1.97, "standard_error": 0.004, "cells": 6}, "formation_energy_ev_per_atom": {"mean": -2.42, "standard_error": 0.007, "cells": 6}, "reuss_lower_bound_on_youngs_modulus_gpa": 149.656, "neighbours": {"Al": {"N": {"number": 2.0, "median_distance_angstrom": 1.863}, "O": {"number": 2.135, "median_distance_angstrom": 1.803}}, "Hf": {"N": {"number": 2.985, "median_distance_angstrom": 2.124}, "O": {"number": 2.706, "median_distance_angstrom": 2.128}}, "Mg": {"N": {"number": 1.6, "median_distance_angstrom": 2.116}, "O": {"number": 3.055, "median_distance_angstrom": 2.048}}, "N": {"Al": {"number": 1.75, "median_distance_angstrom": 1.863}, "Hf": {"number": 1.41, "median_distance_angstrom": 2.124}, "Mg": {"number": 0.611, "median_distance_angstrom": 2.116}, "Si": {"number": 0.222, "median_distance_angstrom": 1.728}}, "O": {"Al": {"number": 1.416, "median_distance_angstrom": 1.803}, "Hf": {"number": 0.968, "median_distance_angstrom": 2.128}, "Mg": {"number": 0.884, "median_distance_angstrom": 2.048}, "Si": {"number": 0.105, "median_distance_angstrom": 1.658}}, "Si": {"N": {"number": 2.462, "median_distance_angstrom": 1.728}, "O": {"number": 1.538, "median_distance_angstrom": 1.658}}}, "spectrum": {"note": "Near and below the gap it includes the defect states that so fast a quench leaves.", "photon_energy_ev": [2.9, 3.4, 3.9, 4.4, 4.9, 5.4, 5.9, 6.4, 6.9], "epsilon_2": [0.0, 0.0, 0.034, 0.217, 0.813, 1.454, 2.081, 2.836, 3.313]}, "notes_on_the_results": {"remarks": ["HSE06's highest filled and lowest empty levels at Γ, which may be a defect's, lie 4.10, 3.86, 3.64, 3.60 eV apart in the cells. It puts the six levels on each side of the gap 0.88 eV further apart, on average, than r²SCAN does.", "Tauc's line is fitted to the cells' mean r²SCAN spectrum of independent electrons, raised by that much, where α is 30,000 to 200,000 cm⁻¹. α first reaches 10,000 cm⁻¹ at 4.30 eV and 100,000 cm⁻¹ at 5.00 eV.", "The cells' own indices are 1.976, 2.033, 1.975, 2.021, and those cells' mean density is 5.133 g/cm³."]}, "run_times": ["melt and quench on the learned potential PET-MAD-S 1.6 (with VASP's single points, to correct its pressure), 6 runs (98 to 102 atoms): 8,183 to 12,867 s each on 4 vCPUs (AMD EPYC).", "r²SCAN+rVV10 relaxation in VASP, 6 runs (98 to 102 atoms): 226 to 535 s each on 16 vCPUs (AMD EPYC, Intel Xeon).", "r²SCAN response to a field in VASP, 4 runs (98 to 100 atoms): 552 to 1,668 s each on 16 vCPUs (AMD EPYC, Intel Xeon).", "r²SCAN+rVV10 force constants in VASP, 4 runs (98 to 100 atoms): 471 to 592 s each on 16 vCPUs (AMD EPYC).", "r²SCAN+rVV10 elastic constants in VASP, 6 runs (98 to 102 atoms): 553 to 1,174 s each on 16 vCPUs (AMD EPYC, Intel Xeon).", "HSE06 levels in VASP, 4 runs (98 to 100 atoms): 92 to 380 s each on 16 vCPUs (AMD EPYC).", "r²SCAN optical spectrum in VASP, 4 runs (98 to 100 atoms): 414 to 504 s each on 16 vCPUs (AMD EPYC, Intel Xeon)."]}